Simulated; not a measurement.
{"formula": "Zn4P6N12S", "space_group": "I-43m", "property": "point defect", "of": {"defect": "N on Zn's site"}, "method": {"name": "HSE06 supercell at one k-point, with the atoms held where r²SCAN left them after a search in PBEsol, and corrected for its size", "program": "VASP 6.6.1, with our DFT code for the band gap and the permittivities, and pydefect 0.10.1 for the correction"}, "notes": ["VASP then ran HSE06 on six of the defect's structures and on the perfect cell, with the atoms held. Those are the states that were stable in r²SCAN or might become so, and the hybrid hasn't tested any other charge. The valence-band top is the perfect cell's highest level, moved by r²SCAN's step from its k-point to the true top, and the gap of 5.8 eV is HSE06's by our DFT code.", "Each charge's spin was chosen at a k-point that splits degenerate levels, and in PBEsol unless another came close there, so a higher one may be the true one. Only the nearest neighbours are listed, so longer bonds may be left out.", "The remaining notes are on the crystal's structure and ground state.", "The gap in r²SCAN is typically 20 to 30% too narrow, by our tests."], "caution": "Some of these results are doubtful; see the notes after them.", "structure": {"cell": {"a": 8.176}, "sites": [["Zn", "8c", 0.1658, 0.1658, 0.1658], ["P", "12d", 0.25, 0.5, 0], ["N", "24g", 0.1401, 0.1401, 0.41], ["S", "2a", 0, 0, 0]], "relaxed_in": "r²SCAN", "starting_structure": "a calculated one from the Materials Project"}, "values": {"host_band_gap_eV": 5.83, "stable_charges": null, "transition_levels": [{"charges": "+2/+1", "above_valence_band_eV": 1.47, "below_conduction_band_eV": 4.35}, {"charges": "+1/0", "above_valence_band_eV": 1.8, "below_conduction_band_eV": 4.03}, {"charges": "0/-1", "above_valence_band_eV": null, "below_conduction_band_eV": null}, {"charges": "-1/-2", "above_valence_band_eV": null, "below_conduction_band_eV": null}, {"charges": "-2/-3", "above_valence_band_eV": null, "below_conduction_band_eV": null}]}, "ground_state": {"method": "r²SCAN", "program": "our DFT code", "energy_above_hull_meV_per_atom": 0, "magnetic_order": "none"}, "notes_on_the_results": {"notes": ["Charges from +3 to −3 were calculated, in a supercell of 92 atoms whose images lie 11.6 Å apart. There, at one mean-value k-point, away from Γ, VASP relaxed 32 defect structures with PBEsol, and then, with r²SCAN, the best at each charge that the defect held. A relaxation stops, often at its first step in the second functional, once it is predicted to gain under 4 meV more in the first or 8 meV in the second, and that gain is counted. One that runs out of steps may have up to 50 meV left. The size correction (after Kumagai and Oba) uses a static permittivity of 8.1.", "The study in r²SCAN has these doubts. A separate search, for the crystal's doping limits, found this defect lower, with a formation energy at the valence-band top of 11.63 eV at a charge of −2 and 17.55 eV at −3. So which charges are stable isn't settled, nor is any level or energy that this undercuts. The hybrid ran only on its structures, so a level beside a charge of −1, −2 and −3 isn't settled here either.", "As the Fermi level rises through the gap, the defect's charge seems to go from +2 to +1, then 0, then −1, then −2, then −3. (+2/+1) lies 1.47 eV above the valence-band top and 4.35 eV below the conduction-band bottom. (+1/0) lies 1.80 eV above the valence-band top and 4.03 eV below the conduction-band bottom. (0/−1) isn't settled, and came out 1.98 eV above the valence-band top and 3.85 eV below the conduction-band bottom. (−1/−2) isn't settled, and came out 4.03 eV above the valence-band top and 1.80 eV below the conduction-band bottom. (−2/−3) isn't settled, and came out 4.54 eV above the valence-band top and 1.28 eV below the conduction-band bottom.", "Counting from the valence-band top, the study from r²SCAN's energies, in the same gap, has (+2/+1) at 1.17 eV; (+1/0) at 1.73 eV; (0/−1) at 1.97 eV; (−1/−2) at 4.03 eV; (−2/−3) at 4.66 eV. Not all of that study's levels are settled.", "At a charge of +2, with one unpaired electron and 88% of the atoms' spin on one N and one S, it has 1 N at 1.42 Å and 1 S at 1.59 Å, where Zn had 3 N at 2.02 Å and 1 S at 2.35 Å (of which 2 N are now 2.79 Å away), and lies 1.1 Å off the site, and one S atom has moved 1.9 Å towards the defect's site, and one N and one S have formed a bond of 1.75 Å. At a charge of +1, it has 2 N at 1.31 Å, where Zn had 3 N at 2.02 Å and 1 S at 2.35 Å (of which 1 N is now 2.48 Å away and 1 S is now 3.23 Å away), and lies 1.0 Å off the site. At a charge of 0, with one unpaired electron and 74% of the atoms' spin on one N, it has 2 N at 1.51 Å, where Zn had 3 N at 2.02 Å and 1 S at 2.35 Å (of which 1 N is now 2.47 Å away and 1 S is now 3.99 Å away), and lies 1.6 Å off the site. At a charge of −1, with two unpaired electrons and 83% of the atoms' spin on one N, it has 1 S at 1.64 Å, where Zn had 3 N at 2.02 Å and 1 S at 2.35 Å (of which 3 N are now 2.73 to 3.19 Å away), and lies 1.4 Å off the site. At a charge of −2, with one unpaired electron and 85% of the atoms' spin on one N, it has 1 N at 1.43 Å, where Zn had 3 N at 2.02 Å and 1 S at 2.35 Å (of which 2 N are now 3.40 Å away and 1 S is now 2.80 Å away), and lies 1.8 Å off the site.", "At a charge of 0, HSE06 leaves a force of 0.8 eV/Å, net of any in the perfect cell, on an atom, so that state might gain up to some tenths of an eV by relaxing.", "In r²SCAN another spin lay about as low at a charge of −1. The hybrid wasn't run with that spin, so such a charge may be more stable than it seems here.", "HSE06 often makes so wide a gap too narrow, by a few tenths of an eV or, in the widest, by over 2 eV, so levels may lie further from one edge or both than is given, and one just inside the true gap may be missed."], "on_the_method": {"known_error": "This sort of defect wasn't checked systematically, but donors' levels deeper than 0.1 eV were 0.3 eV from measured ones on average, and anion vacancies' 0.5 eV."}}, "run_times": {"this_property": ["Our DFT code, r²SCAN single point (23 atoms, 32 k-points): 10 s on 4 vCPUs (AMD EPYC).", "Our DFT code, HSE06 single point with band energies (23 atoms, 3×3×3 k-mesh, bands at 4 k-points): 62 s on 16 vCPUs (AMD EPYC).", "Our DFT code, r²SCAN single point with band energies (23 atoms, 4×4×4 k-mesh, bands at 4 k-points): 13 s on 4 vCPUs (AMD EPYC).", "Our DFT code, r²SCAN DFPT Γ-point phonons, permittivity and Born charges with their ground state (23 atoms, 32 k-points, further k-points of its own for the field's response): 43 s on 16 vCPUs (AMD EPYC).", "pydefect, finite-size charge corrections, 41 runs: 2 to 3 s each on 4 vCPUs, summing to 86 s.", "Its runs, timed or not, include those on the perfect crystal, and the semilocal search for the defect's structures."]}}